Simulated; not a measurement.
{"formula": "KZnF3", "space_group": "Pm-3m", "property": "Seebeck coefficient against doping and temperature", "of": {"carriers": "holes"}, "method": {"name": "Boltzmann equation at a constant relaxation time, on r²SCAN's bands with spin–orbit coupling", "program": "The DFT code and BoltzTraP2 26.3.1", "known_error": "In our only tests with gaps over 1 eV in r²SCAN, on three oxides and TiCoSb, whose gaps reach 2.2 eV, it fell short of all 14 measured coefficients, typically by a third."}, "notes": ["BoltzTraP2 interpolated the bands from 115 k-points that symmetry leaves distinct, and misses further points near the edges by about 2 meV.", "Each mass is that of one parabolic band with as many holes and the same conductivity or Seebeck coefficient.", "While one sign of carrier conducts, the coefficient depends on how the relaxation time changes with energy, and not on its length. The second set of values has scattering in proportion to the density of states, which in doped crystals missed measurements by more, nearly always falling short, and sometimes had the wrong sign.", "Doping only moves the Fermi level in the static crystal's bands, which is crude at 10²¹ per cm³. Phonon drag and polarons are left out, and whether the crystal can be so doped or so heated isn't calculated.", "The remaining notes are on the crystal's structure and ground state.", "The gap of a halide in r²SCAN is typically 25 to 35% too narrow, by our tests."], "caution": "Some of these results are doubtful; see the notes after them.", "values": {"net_doping_per_cm3": [1e+18, 1e+19, 1e+20, 1e+21], "seebeck_coefficient_microvolt_per_K": {"300 K": [723, 524, 326, 130], "600 K": [778, 580, 381, 183], "900 K": [810, 612, 413, 214]}, "seebeck_coefficient_with_scattering_by_density_of_states_microvolt_per_K": {"300 K": [720, 521, 324, 131], "600 K": [778, 580, 381, 183], "900 K": [810, 612, 413, 214]}, "conductivity_over_relaxation_time_1e18_per_ohm_m_s": {"300 K": [0.022, 0.22, 2.2, 21], "600 K": [0.021, 0.21, 2.1, 21], "900 K": [0.02, 0.2, 2.0, 20]}, "fermi_level_below_the_valence_band_top_eV": {"300 K": [-0.16, -0.1, -0.04, 0.04], "600 K": [-0.36, -0.25, -0.12, 0.01], "900 K": [-0.58, -0.4, -0.22, -0.02]}, "conductivity_mass_in_electron_masses": {"300 K": [1.3, 1.3, 1.3, 1.3], "600 K": [1.3, 1.3, 1.3, 1.4], "900 K": [1.4, 1.4, 1.4, 1.4]}, "seebeck_mass_in_electron_masses": {"300 K": [5.9, 5.9, 5.8, 5.0], "600 K": [4.5, 4.5, 4.5, 4.1], "900 K": [3.9, 3.9, 3.8, 3.6]}, "highest_power_factor_over_relaxation_time_1e10_W_per_m_K2_s": {"300 K": 38, "600 K": 69, "900 K": 92}, "doping_at_that_power_factor_per_cm3": {"300 K": 6e+20, "600 K": 1e+21, "900 K": 1e+21}, "seebeck_coefficient_at_that_power_factor_microvolt_per_K": {"300 K": 171, "600 K": 183, "900 K": 214}, "gap_of_these_bands_eV": 4.63}, "structure": {"cell": {"a": 4.046}, "sites": [["K", "1a", 0, 0, 0], ["Zn", "1b", 0.5, 0.5, 0.5], ["F", "3c", 0, 0.5, 0.5]], "relaxed_in": "r²SCAN", "starting_structure": "a measured one from the Crystallography Open Database"}, "ground_state": {"method": "r²SCAN", "program": "dft", "energy_above_hull_meV_per_atom": 0, "magnetic_order": "none"}, "notes_on_the_results": {"notes": ["The bands have a gap of 4.63 eV, against a gap of 4.64 eV without spin–orbit coupling.", "Within 0.3 eV of their top, the valence bands have maxima at R (one valley, shared by 2 bands). Valleys with a barrier of under 15 meV between them count as one.", "The highest power factor is sought among the dopings of 10¹⁷ to 10²¹ per cm³ that give the coefficient the carriers' own sign, and leave the Fermi level within 0.5 eV of the gap. At 600 and 900 K it is still rising at one of those limits."]}, "run_times": {"this_property": ["r²SCAN+SOC single point with band energies, 3 runs (5 atoms, 128 k-points): from 7 s (bands at 35 k-points) to 12 s (bands at 103 k-points) on 4 vCPUs, summing to 27 s.", "BoltzTraP2, band interpolation and Boltzmann transport (5 atoms, 3 bands, 115 irreducible k-points): 7 s on 4 vCPUs (AMD EPYC).", "BoltzTraP2, band interpolation and search for valleys (5 atoms, 3 bands, 115 irreducible k-points): 5 s on 4 vCPUs (AMD EPYC).", "Together these used 2.6 vCPU-minutes."]}}